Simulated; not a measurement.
{"film": "amorphous Ga–Zn oxide (Ga:Zn = 1:2)", "defect": "one F in place of an O", "series": "F atoms in place of O in amorphous Ga–Zn oxide (Ga:Zn = 1:2), from site to site", "method": "Plane-wave PAW DFT in our DFT code, at the one k-point (¼, ¼, ¼) and at the film's own fixed lattice. r²SCAN found the structures, with the middle of a smooth cutoff at 330 eV in the searches and then at 540 eV. HSE06, DD-PBE0 and HISS are single points at those structures, at 510 eV. DD-PBE0 has 1/ε∞ = 0.302 of exact exchange, by the film's calculated ε∞, and HISS is a double range-separated hybrid. An even number of electrons was relaxed without spin, and then tested for a lower magnetic state in r²SCAN, but not in the hybrids. \"HSE06, relaxed\" is no single point, but has each structure converged again in HSE06. At each charge DFT relaxed starting structures about the site. Where a first round of those gave a form of the wanted sort, with an even number of electrons, a learned potential proposed more. The lowest form of that sort was taken, which needn't be the lowest in the cell. Where hops were searched, it then settled, step by step, into any lower minimum that it reaches with its charge kept, either over less than 0.2 eV or, if that minimum is no hop away, by a way no higher than its lowest hop. The film wasn't annealed about it. At +1 it's the ion F⁻ at the chosen O's site, or within 2.5 Å of it. At −1, r²SCAN searched for a form that traps two further electrons on metals, of which one lies within 4.2 Å of that site or of the ion. Where there is none, or the level (+1/−1) lies over the conduction edge, it's a shallow donor as far as this search shows, and any such trap is at most metastable. Its starts had the ion at or beside its site, so that form and level are for an ion that has had no time to diffuse away. Parting into a neutral vacancy and a distant ion is often lower, and is estimated apart, where both were calculated. That adds the vacancy's formation energy to that of the added ion that is its cell's lowest in r²SCAN, with no interaction or barrier. Charge 0 wasn't searched, since all three traps of one electron that we tested gave it to the band in a larger cell. A formation energy has the Fermi level at the same method's conduction edge, counts F from ½F₂ and O from ½O₂ at rest, and has Kumagai and Oba's correction for a charge's images. A level (q/q′) is the Fermi level at which those charges' lowest forms tie. Unless they say otherwise, levels are counted from the same method's conduction edge in the perfect cell, with its atoms at rest, so a positive one is in the band. The valence edge is that cell's highest filled level, and a level under it means that the holes would rather be in the band. Two charges' forms may lie at different places, and what is calculated from both then includes the energy of that move. The edges are from a 2×2×2 mesh through Γ. Electrons that spread over more than a quarter of the atoms are the band's, and give no value. Atoms' charges and spins, lengths and harmonic wavenumbers are r²SCAN's, the last with all but the defect's own atoms held. A free energy adds the ideal gases, those atoms' modes and an O₂'s spin states, less the chosen O's three modes for each O of the film that those atoms include or replace, and no other change in the film's vibrations or edges. To see whether the glass itself had relaxed, each of r²SCAN's forms was undone and relaxed, which can miss a gain. A form one hop away wasn't, and may include one. It's the end of a hop that was recorded, and others may end lower. In, Ga and Zn count as bonded to O, F or N within 2.65, 2.35 and 2.5 Å, and to Cl within 0.35 more. Two anions are bonded within 2.1 Å, or 2.3 with Cl. A metal's count of O leaves out an added O₂. Its bond to O is broken or made if it passes that length by 0.15 Å on both sides. Coordinates are in Å from the middle of the defect's anions, or from the O that has most of a lone hole, as are a form's distances to the chosen site and to other forms. The film's change leaves out any atom that is added or taken out, with its bonds.", "film's_making": "The film is modelled by 7 cubic, periodic and stoichiometric cells of 156 atoms, with no surface and no hydrogen of their own. A learned potential cooled each from a melt, at 30 K/ps from 1,900 to 700 K, at no pressure. Most compositions were cooled more slowly, but those like this one then tend to crystallise. 1 more of this film's cells was dropped for beginning to crystallise. r²SCAN relaxed the cells to zero pressure, though a cube keeps a shear stress of about 1 GPa, and aged them: it put a vacancy (neutral, and +2) or a proton at each O, or a hydride beside each metal atom, relaxed, undid that and relaxed again, and kept any form that was over 0.04 eV lower with no O–O or metal–metal bond. A wider search can still find lower ones. A sputtered or ALD film isn't made so, and its structure may differ.", "known_errors": "At 30 sites of ten such defects in three compositions, r²SCAN's search was repeated with up to twice the starts and other random shakes. Of their 55 forms, 51 kept their energy within 0.05 eV. The other four differed by 0.3 to 0.5 eV (20 to 35% of r²SCAN's mean gap), two each way, so a search can miss a lower form. The two that fell were among the five traps beside F or Cl, so the level (+1/−1) may well be too high, there by 0.15 eV. In cells four times as large, relaxed again in r²SCAN at the lower cutoff and with no new search, 55 formation energies moved by 0.13 eV, and 39 levels by 0.12 (root mean squares; both about 9% of that gap). Those of charged added O, of two holes and of two trapped electrons moved by up to 0.5. At the same structures, 16 r²SCAN levels differed in VASP by 0.04 eV, and 47 formation energies by 0.08 (root mean squares; 3 and 6% of that gap). From each method's conduction edge, 27 two-electron levels of added O, and of N, F or Cl in an O's place, lay on average 0.60 eV higher in r²SCAN than in the RPA with G₀W₀'s edge, and 0.42 higher in HSE06 (20 and 14% of G₀W₀'s gap). DD-PBE0's and HISS's differed from the RPA's by 2 and 4% of it (root mean squares).", "lab_check": "No energy or level of this defect in an amorphous film was compared with a measurement, so those and their trends with composition are unchecked. In crystals, the enthalpies of making ZnF₂ and GaF₃ from their metals' oxides and F₂, with O₂ given off, were compared with measured ones, at 298 K and with r²SCAN's harmonic modes. HSE06's were 2.5% off (0.05 eV for each F; a root mean square), within our bar of 0.2 eV, r²SCAN's and DD-PBE0's 3%, and HISS's 6%. In crystalline In₂O₃ and ZnO, r²SCAN's search found no form that traps further electrons. That agrees with measured films of In₂O₃ and (Mg,Zn)O, in which F is a shallow donor, though most of their F gives no carrier. HSE06's gap of amorphous InGaZnO₄ is 21% under measured ones, and DD-PBE0's and HISS's are 8 to 9% over.", "cell": {"atoms": "Ga24 Zn48 O84", "side_Å": 12.56, "film's_density_g/cm³": 5.14}, "site": "cell 1, site 154 (Ga2Zn), an O that was chosen at random, apart from its cell's others", "that_O_in_the_perfect_film": {"its_metals_(and_how_many_O_each_has)": "Ga at 1.86 Å (4 O), Ga at 1.87 Å (4 O), Zn at 2.00 Å (4 O)", "Bader_charge_e": -1.31, "electron's_potential_energy_over_the_mean_at_O_eV": -0.53, "atoms_within_3.5_Å_of_it_xyz": "O 0.00 0.00 0.00; Ga 1.52 0.52 0.93; Ga -1.58 0.42 0.92; Zn 0.33 -1.74 -0.93; O 0.88 -2.70 0.66; O -1.57 2.26 1.02; O -1.51 -0.55 2.49; O 1.80 2.35 0.48; O 1.30 0.23 2.70; Zn -0.76 -2.34 1.74; O -3.01 -0.14 -0.09; O 1.88 -1.23 -2.06; O 3.21 0.17 0.19; O -1.53 -2.46 -1.75"}, "cell's_gap_eV": {"r²SCAN": 1.54, "HSE06": 2.8, "DD-PBE0": 4.03, "HISS": 3.71, "HSE06, relaxed": 2.83}, "calculated_static_permittivity_in_the_correction": 10.6, "charges": [{"charge": "+1", "starting_structures": "26", "it_is": "a fluoride ion", "its_anions": [{"atom": "F", "its_metals_(and_how_many_O_each_has)": "Ga at 1.91 Å (4 O), Zn at 2.14 Å (3 O)", "Bader_charge_e": -0.79}], "from_the_chosen_site_Å": 0.34, "film's_change": {"furthest_move": "Ga by 1.08 Å", "move_over_0.5_Å": "1 Ga, 1 Zn and 2 O", "bonds_broken": "1 Zn–O", "bonds_made": "2 Ga–O and 1 Zn–O"}, "atoms_within_3.5_Å_xyz": "F 0.00 0.00 0.00; Ga 1.43 0.00 1.27; Zn 0.30 -2.02 -0.64; O 0.97 -2.04 1.20; O 1.69 2.00 0.85; O 1.84 -1.45 -1.76; O -1.73 2.17 1.36; Ga -2.50 0.54 1.81; Zn 1.39 0.09 -2.87; O 3.16 -0.06 0.50; Zn -0.83 -2.28 2.11; O -3.22 -0.22 0.32; O 1.12 0.12 3.05; O -1.53 -2.56 -1.38; Zn 0.05 3.08 1.16; Zn 2.78 1.63 -0.75; O 1.50 1.94 -2.28; O -1.65 -0.65 2.88", "its_own_atoms'_wavenumbers_cm⁻¹": [393, 280, 156], "formation_energy_eV": {"r²SCAN": -0.44, "HSE06": -0.17, "DD-PBE0": 0.33, "HISS": 0.23, "HSE06, relaxed": -0.15}, "of_which_the_images'_correction_in_r²SCAN_eV": 0.09, "to_add_for_a_free_energy_eV": {"against": "1 bar of F₂ and 0.2 bar of O₂"}}, {"charge": "−1", "starting_structures": "43, of which 23 shared their charge with a band, or had no bond to hold it", "it_is": "a fluoride ion, with two electrons trapped near it", "its_anions": [{"atom": "F", "its_metals_(and_how_many_O_each_has)": "Ga at 1.87 Å (3 O), Zn at 2.07 Å (2 O)", "Bader_charge_e": -0.8}], "trapped_electrons": {"of_the_highest_filled_level": "Zn with 2 O has 25% (and gains 0.68 e), Zn with 3 O has 18% (and gains 0.34 e)", "closest_of_those_metals": "Zn–Zn at 2.40 Å, against 2.87 in the perfect film"}, "from_the_chosen_site_Å": 0.53, "film's_change": {"furthest_move": "Zn by 2.58 Å", "move_over_0.5_Å": "7 Zn, 2 Ga and 5 O", "bonds_broken": "1 Ga–O and 9 Zn–O", "bonds_made": "2 Ga–O and 7 Zn–O"}, "atoms_within_3.5_Å_xyz": "F 0.00 0.00 0.00; Ga 1.35 -0.69 1.09; Zn -1.46 -0.36 -1.43; O -1.74 1.77 1.35; O 0.99 0.09 2.69; O 1.84 2.19 0.38; Zn 0.11 2.66 1.13; O 0.94 -2.46 1.24; O 3.03 -0.35 0.36; O -1.76 1.50 -2.09; Ga -2.57 0.13 1.76; Zn 2.69 1.22 -1.00; O -3.13 -0.59 0.14; O 1.45 1.49 -2.57; O 2.13 -1.64 -2.08; Zn -2.30 2.46 -0.43; Zn 0.01 2.68 -2.11; Zn -0.85 -2.65 1.97; O -1.70 -1.06 2.80; Zn 1.30 -0.38 -3.21", "its_own_atoms'_wavenumbers_cm⁻¹": [452, 215, 146], "trapped_electrons'_Kohn–Sham_level_from_the_conduction_edge_eV": {"r²SCAN": -0.16, "HSE06": -0.77, "DD-PBE0": -1.8, "HISS": -1.22, "HSE06, relaxed": -0.84}, "formation_energy_eV": {"r²SCAN": 0.72, "HSE06": 0.58, "DD-PBE0": 0.12, "HISS": 0.42, "HSE06, relaxed": 0.55}, "of_which_the_images'_correction_in_r²SCAN_eV": 0.22, "to_add_for_a_free_energy_eV": {"against": "1 bar of F₂ and 0.2 bar of O₂"}}], "between_the_charges'_forms_in_r²SCAN_Å": {"+1 and −1": 0.4}, "levels_from_the_conduction_edge_eV": {"(+1/−1)": {"r²SCAN": 0.58, "HSE06": 0.37, "DD-PBE0": -0.1, "HISS": 0.1, "HSE06, relaxed": 0.35}}, "stablest_of_these_charges_at_the_conduction_edge,_before_any_hop": {"r²SCAN": "+1", "HSE06": "+1", "DD-PBE0": "−1", "HISS": "+1", "HSE06, relaxed": "+1"}, "those_methods_agree_on_it": false, "formation_energy_of_this_site's_bare_vacancy,_before_any_settling_elsewhere,_by_charge_eV": {"+2": {"r²SCAN": 4.12, "HSE06": 4.46, "DD-PBE0": 5.49, "HISS": 5.39, "HSE06, relaxed": 4.48}, "0": {"r²SCAN": 3.91, "HSE06": 3.74, "DD-PBE0": 3.81, "HISS": 4.05, "HSE06, relaxed": 3.74}}, "energy_of_filling_it_from_½F₂,_with_electrons_at_the_conduction_edge_eV": {"from charge 0 to +1": {"r²SCAN": -4.35, "HSE06": -3.91, "DD-PBE0": -3.48, "HISS": -3.82, "HSE06, relaxed": -3.89}, "from charge +2 to +1": {"r²SCAN": -4.56, "HSE06": -4.62, "DD-PBE0": -5.17, "HISS": -5.16, "HSE06, relaxed": -4.62}}, "if_it_parts_into_that_vacancy_and_a_distant_ion": {"added_ions_compared_in_this_cell": 2, "formation_energy_of_the_lowest_at_−1_eV": {"r²SCAN": -3.53, "HSE06": -3.57, "DD-PBE0": -4.16, "HISS": -4.16, "HSE06, relaxed": -3.58}, "its_sum_with_the_neutral_vacancy's_eV": {"r²SCAN": 0.38, "HSE06": 0.17, "DD-PBE0": -0.36, "HISS": -0.11, "HSE06, relaxed": 0.16}, "that_sum_over_the_searched_form_at_−1_eV": {"r²SCAN": -0.35, "HSE06": -0.41, "DD-PBE0": -0.48, "HISS": -0.53, "HSE06, relaxed": -0.38}, "level_(+1/−1)_with_that_sum,_from_the_conduction_edge_eV": {"r²SCAN": 0.41, "HSE06": 0.17, "DD-PBE0": -0.34, "HISS": -0.17, "HSE06, relaxed": 0.16}}, "notes": ["At charge −1, in r²SCAN, the highest filled level lies over the conduction edge or within 0.3 eV of it, so in a larger cell the band may take its electrons.", "At charge −1, the film doesn't go back once the defect is undone, but in r²SCAN stays 0.17 eV over where it began.", "In r²SCAN, HSE06, HISS and relaxed HSE06 it's a shallow donor here, unless the ion can leave its site behind, and this form at −1 is at most metastable."], "note_on_the_runs": "A run of rough relaxations has up to four, with the time of all and the steps of the longest.", "run_times": ["rough r²SCAN relaxations of a search, in our DFT code, 35 runs (156 atoms): 88 to 1,807 s each on 4 vCPUs (AMD EPYC, Intel Xeon).", "relaxations with a learned potential, and not DFT (156 atoms): 5 s on one shared H100.", "r²SCAN relaxation and single point, in our DFT code, 3 runs (156 atoms): 161 to 589 s each on 8 vCPUs (AMD EPYC, Intel Xeon).", "single points in HSE06, DD-PBE0, HISS, with the search for lower states, in our DFT code, 2 runs (156 atoms): 37 s each on one H100.", "HSE06 relaxation and single point, in our DFT code, 2 runs (156 atoms): 21 to 26 s each on one H100.", "r²SCAN force constants by finite differences, in our DFT code, 3 runs (156 atoms): 144 to 285 s each on 8 vCPUs (AMD EPYC, AMD EPYC 9755).", "the molecule F₂ in each method, with its modes, in our DFT code (2 atoms): 195 s on 8 vCPUs (AMD EPYC).", "the molecule O₂ in each method, in our DFT code (2 atoms): 43 s on one H200.", "rough r²SCAN relaxations of a search, in our DFT code (156 atoms): 7 s on one H200.", "r²SCAN relaxation and single point, in our DFT code (156 atoms): 11 s on one H200.", "single points in HSE06, DD-PBE0, HISS, with the search for lower states, in our DFT code (156 atoms): 33 s on one H200.", "HSE06 relaxation and single point, in our DFT code (156 atoms): 18 s on one H200.", "single points in r²SCAN, HSE06, DD-PBE0, HISS, with the search for lower states, in our DFT code (156 atoms): 92 s on one H200.", "single points in HSE06, with the search for lower states, in our DFT code (156 atoms): 30 s on one H200."]}